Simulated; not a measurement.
{"subject": "SnO₂ with I on 1.04% of the O sites (5.7×10²⁰ cm⁻³)", "series": ["Dopants on 1.04% of the O sites of SnO₂ (5.7×10²⁰ cm⁻³)", "I on O in SnO₂"], "host": {"name": "SnO₂", "space_group": "P4_2/mnm", "conventional_vectors_ang": {"a": [4.759, 0.0, 0.0], "b": [0.0, 4.759, 0.0], "c": [0.0, 0.0, 3.201]}, "about": "Its lattice was relaxed beforehand in our DFT code, with r²SCAN.", "conduction_edge_at": "Γ", "valence_edge_at": "Γ"}, "cell": {"about": "One neutral dopant in a periodic cell with the undoped lattice, so the dopants form an ordered array, all of them substitutional, with no pairs, clusters or compensating defects. It doesn't show whether so much can be dissolved, or how much of it would be active in a real sample. In particular, one neutral dopant can't form a negative DX centre by taking another's electron.", "formula": "Sn48O95I", "nearest_dopants_apart_ang": 13.5, "vectors_ang": [[-9.519, 9.519, 0.0], [-9.519, -9.519, 0.0], [9.519, 0.0, 9.603]]}, "structure": {"method": "r²SCAN in VASP 6.6.1 (our patched build), on a k-mesh of 3×3×3, through Γ, with our own optimiser. PBEsol first relaxed 6 starts with no symmetry in a cell of 72 atoms: the dopant on its site, with its neighbours moved out or in, with a bond broken in either of two ways, and shaken. r²SCAN then relaxed the lowest few there, each with the symmetry that it nearly had, and the best once more with no symmetry and a bond stretched. The lowest, and up to three others that might be lower at this concentration, were then relaxed in this cell. A form with less symmetry is taken only if it's lower by about 0.03 eV. In r²SCAN, a dopant whose valence differs from the replaced atom's began with a moment, and unless one is given lost it, or was lower without it. A hybrid's own relaxation, which wasn't run, might trap a carrier that this leaves free.", "site": "O site, beside 3 Sn", "point_group": "m", "keeps_the_site's_symmetry": false, "dopant's_move_ang": 0.59, "bonds_ang": ["Sn 2.516", "Sn 2.601", "Sn 2.601"], "the_replaced_atom's_bonds_ang": ["Sn 2.058", "Sn 2.067", "Sn 2.067"], "atoms_near_the_dopant_ang": ["I 0.000 0.000 0.000", "Sn -2.253 -1.120 0.000", "Sn 0.836 1.687 1.794", "Sn 0.836 1.687 -1.794", "O -1.009 -2.015 -1.604", "O -1.009 -2.015 1.604", "O 2.277 0.138 1.650", "O 2.277 0.138 -1.650", "O 1.607 -2.420 0.000", "O 1.571 2.447 0.000", "O -2.770 -0.058 -1.647", "O -2.770 -0.058 1.646", "Sn 3.095 -0.933 0.000", "O -0.234 0.534 3.212", "O -0.234 0.534 -3.212", "O -0.769 2.930 1.620", "O -0.769 2.930 -1.620", "Sn 0.602 -3.327 -1.601", "Sn 0.602 -3.327 1.601", "Sn -1.725 -0.952 3.208", "Sn -1.725 -0.952 -3.208", "O -3.143 2.327 0.000", "Sn -1.725 3.828 0.000"], "other_forms": [{"energy_over_it_eV": 0.14, "site": "O site, beside 3 Sn", "point_group": "mm2", "keeps_the_site's_symmetry": true, "dopant's_move_ang": 0.11, "bonds_ang": ["Sn 2.485", "Sn 2.565", "Sn 2.565"]}], "notes": ["Another site or form lies close, and the other methods might prefer it."]}, "lattice_strain": {"method": "r²SCAN in VASP 6.6.1 (our patched build): the doped cell's stress, less the undoped cell's and corrected for the plane waves' cutoff and the forces left on its atoms, over the host's stiffness. This is the strain that would free the cell, to first order, averaged over the dopant's orientations. It includes the free carriers' own effect. The bands below are at the undoped lattice, and the gap's further change is the undoped host's under this strain, in r²SCAN.", "known_error": "Against measured lattices, for 17 dopants in Si, Ge, diamond, GaAs, GaSb and two oxides, the median error in the strain over the dopants' density was 0.25 Å³, or 9%, with every sign right, which passed our check. In those oxides, Nb's in SrTiO₃ was 1% too large, and Sn's in In₂O₃ 37% too small. It has no layered host.", "mean_linear_strain_percent": 0.575, "by_axis_percent": {"across c": 0.648, "along c": 0.43}, "linear_strain_over_the_dopants'_density_ang3": 10.01, "gap's_further_change_eV": -0.194}, "bands": {"method": "Each method is a self-consistent run in VASP 6.6.1 (our patched build) on the structure above, with a Gaussian smearing of 0.08 eV and no spin–orbit coupling. Our own script unfolds its orbitals by projecting them on the host's Bloch states. A doped cell's band edge is where most of the weight of the host's edge state has gone, so the dopant's own states may lie in the gap beyond it. Where the dopant splits degenerate states, an edge or valley is the mean of those that fold onto one k-point of the cell. Changes are from the same cell with no dopant, and an edge's own shift is against the mean potential at the cores of the host's atoms beyond the dopant's neighbours. A share on an atom is that of the weight within all the atoms' spheres. Carriers count as free where over half of their orbital (or 35%, if that gives a whole number of them) lies on the host's few states nearest the edge, or nearly all on its nearest dozen, and the edge itself holds some. Two filled orbitals that share one such state evenly count as one. The plane waves reach 430 eV, with the PAW files I_GW, O_GW and Sn_d. The undoped host's Fermi surface for that many carriers comes from fine k-meshes of its primitive cell, in the same method, at 0 K, and gives the rigid bands' values. The unfolded band's shift and slope at one pair of k-points then give the values with the dopant, and those with the same carriers in a uniform background in its place. Those points lie away from the array's Bragg planes, on HSE06's surface for the nearest of 0.5, 1, 2 or 3 carriers in the cell. An ordered array also slows an orbital just by mixing in the host's states that it folds nearby, as a random alloy wouldn't. So the slope is divided by that which the same mixture of up to 14 of the nearest would have in the rigid bands. The Fermi level and the edges keep the array's repulsion between those states, except among nearly level ones, whose mean is taken. The optical mass is ne²/ε₀ωp², with ωp unscreened, so a measured plasma edge lies lower by about √ε∞. It has no enhancement by phonons. None of these functionals has the carriers' dynamical screening, which narrows a real doped crystal's gap, and only the hybrid has part of their exchange. The absorption edge is the lowest vertical transition that the carriers don't block, whether or not it's allowed, with no excitons or band tails. The band that holds no carriers is taken to shift as its edge does. The array folds host states near the conduction edge onto each other, and the dopant's self-consistent potential mixes them. The scattering potential is the root-mean-square matrix element between those that first become nearly level, about 1.07 eV from the edge and 0.57 Å⁻¹ apart, times the cell's volume. Where a second band is nearly level at the same wavevector, the mean includes the element with it too, which may be zero by symmetry. In the Born approximation the rate of scattering between them goes as its square. It isn't a mobility, and says nothing of scattering between other states. It's left out where the dopant mixes them strongly with further levels. Levels are from the doped cell's valence edge, and their ranges are over the k-points that were run. The dopant's own are the states with over a quarter of their weight on it, within the energies that were looked at.", "known_error": "The masses missed our check against measured plasma energies: for 10 pairs of host and dopant, HSE06's median error was 32%, and the meta-GGAs' 19 to 34%. In HSE06, Mo in In₂O₃ got no mass, and counts as a miss. P in Ge was within 1%, Sn in In₂O₃ about 10% too light, C in GaAs 45% too heavy, and Nb in SrTiO₃ 65% too light. Two labs' masses for Al in ZnO themselves differ by a factor of 1.8. The rise of the absorption edge, or of the Fermi level over the valence edge, missed our check: for 10 donors in oxides and GaN, HSE06's was always above the measured one, by a median of 0.24 eV, or 82%, and the meta-GGAs' by 0.23 to 0.29 eV. It had the right order in 39 of the 41 pairs of one lab's samples that differ by over 0.05 eV. The gap's narrowing by carriers missed our check: for Si in β-Ga₂O₃ and Zn in GaAs, HSE06 gave only about 12% of that inferred from measurements, and the meta-GGAs about 5%. In our tests on F in ZnO and Al in Si, a cutoff of 620 eV with finer grids moved the meta-GGAs' change of gap, Fermi level and mass by at most 1%. For Al in 54 atoms of Si, a finer k-mesh moved HSE06's by 3%, 1% and under 1%. The array's shape matters. For 147 dopants in two shapes of cell, scaled to one concentration, r²SCAN's change of gap differed by a median of 0.012 eV (28% of it), and for one in ten by over 0.04 eV, or more than its own size. Between two shapes of cell, for 120 donors and acceptors in r²SCAN, the dopant's effect on the Fermi level differed by a median of 0.006 eV (2% of its depth), and for one in ten by over 0.04 eV (9%). Its effect on the mass differed by under 4% of the mass for nine in ten.", "r²SCAN, a meta-GGA": {"k_mesh": "3×3×3, through Γ", "spin": "It was run without spin.", "outcome": "Each dopant gives 1 free electron to the host's conduction band, or 5.7×10²⁰ cm⁻³.", "undoped_gap_eV": 1.787, "gap_change_eV": 0.053, "conduction_edge": {"shift_eV": 0.008, "weight_kept_percent": 98, "on_the_dopant_percent": 1.1}, "valence_edge": {"shift_eV": -0.045, "weight_kept_percent": 56, "on_the_dopant_percent": 8.4, "split_between": [{"shift_eV": -0.088, "weight_percent": 22}, {"shift_eV": -0.045, "weight_percent": 56}, {"shift_eV": 0.179, "weight_percent": 15}]}, "free_electrons": {"with_the_dopant": {"fermi_level_above_the_conduction_edge_eV": 0.885, "fermi_level_above_the_valence_edge_eV": 2.726, "absorption_edge's_rise_eV": 1.065, "optical_mass_in_electron_masses": 0.35, "unscreened_plasma_energy_eV": 1.51}, "undoped_in_a_uniform_background": {"gap_change_eV": -0.003, "fermi_level_above_the_conduction_edge_eV": 0.9, "absorption_edge's_rise_eV": 1.024, "optical_mass_in_electron_masses": 0.343, "unscreened_plasma_energy_eV": 1.52}, "undoped_with_rigid_bands": {"fermi_level_above_the_conduction_edge_eV": 0.899, "absorption_edge's_rise_eV": 1.025, "optical_mass_in_electron_masses": 0.344, "optical_mass_by_axis": {"across c": 0.369, "along c": 0.303}, "unscreened_plasma_energy_eV": 1.52, "states_at_the_fermi_level_per_eV_cm3": 1.2e+21}, "rigid_bands'_change_with_spin_orbit_coupling": {"fermi_level's_depth_eV": -0.001, "optical_mass_percent": 0}}, "band_at_the_fermi_surface": {"slope_over_the_undoped_band's": 0.98, "with_only_the_seven_nearest_put_down_to_the_array": 0.98, "with_the_array's_own_slowing": 0.97, "weight_kept_percent": 96, "on_the_dopant_percent": 1.2, "mostly_in_its_shell": "p", "on_the_replaced_atom_when_undoped_percent": 0.5}, "scattering_potential_for_electrons_eV_ang3": 85.0, "impurity_bands_in_the_gap": [{"mean_eV": 0.2, "range_eV": [0.18, 0.22], "filled_percent": 100, "on_the_dopant_percent": 34, "on_its_neighbours_percent": 2, "can_hold_electrons": 2}], "dopant's_own_levels": [{"shell": "p", "lies": "in the gap", "mean_eV": 0.2, "range_eV": [0.18, 0.22], "filled_percent": 100, "on_the_dopant_percent": 34}], "energies_looked_at_eV": [-1.3, 5.3]}, "TASK, a meta-GGA made for band gaps": {"k_mesh": "3×3×3, through Γ", "spin": "It was run without spin.", "outcome": "Each dopant gives 1 free electron to the host's conduction band, or 5.7×10²⁰ cm⁻³.", "undoped_gap_eV": 2.654, "gap_change_eV": 0.049, "conduction_edge": {"shift_eV": -0.016, "weight_kept_percent": 98, "on_the_dopant_percent": 1.1}, "valence_edge": {"shift_eV": -0.065, "weight_kept_percent": 67, "on_the_dopant_percent": 6.4, "split_between": [{"shift_eV": -0.065, "weight_percent": 67}, {"shift_eV": 0.001, "weight_percent": 15}, {"shift_eV": 0.237, "weight_percent": 11}]}, "free_electrons": {"with_the_dopant": {"fermi_level_above_the_conduction_edge_eV": 0.814, "fermi_level_above_the_valence_edge_eV": 3.517, "absorption_edge's_rise_eV": 0.991, "optical_mass_in_electron_masses": 0.364, "unscreened_plasma_energy_eV": 1.48}, "undoped_in_a_uniform_background": {"gap_change_eV": -0.01, "fermi_level_above_the_conduction_edge_eV": 0.829, "absorption_edge's_rise_eV": 0.948, "optical_mass_in_electron_masses": 0.357, "unscreened_plasma_energy_eV": 1.49}, "undoped_with_rigid_bands": {"fermi_level_above_the_conduction_edge_eV": 0.827, "absorption_edge's_rise_eV": 0.955, "optical_mass_in_electron_masses": 0.358, "optical_mass_by_axis": {"across c": 0.383, "along c": 0.316}, "unscreened_plasma_energy_eV": 1.49, "states_at_the_fermi_level_per_eV_cm3": 1.2e+21}}, "band_at_the_fermi_surface": {"slope_over_the_undoped_band's": 0.98, "with_only_the_seven_nearest_put_down_to_the_array": 0.98, "with_the_array's_own_slowing": 0.97, "weight_kept_percent": 95, "on_the_dopant_percent": 1.3, "mostly_in_its_shell": "p", "on_the_replaced_atom_when_undoped_percent": 0.5}, "scattering_potential_for_electrons_eV_ang3": 100.0, "impurity_bands_in_the_gap": [{"mean_eV": 0.14, "range_eV": [0.05, 0.3], "filled_percent": 100, "on_the_dopant_percent": 26, "on_its_neighbours_percent": 4, "can_hold_electrons": 6}], "dopant's_own_levels": [{"shell": "p", "lies": "in the gap", "mean_eV": 0.28, "range_eV": [0.27, 0.3], "filled_percent": 100, "on_the_dopant_percent": 34}], "energies_looked_at_eV": [-1.2, 6.2]}, "LAK, a meta-GGA made for gaps and bonding": {"k_mesh": "3×3×3, through Γ", "spin": "It was run without spin.", "outcome": "Each dopant gives 1 free electron to the host's conduction band, or 5.7×10²⁰ cm⁻³.", "undoped_gap_eV": 2.185, "gap_change_eV": 0.059, "conduction_edge": {"shift_eV": 0.01, "weight_kept_percent": 98, "on_the_dopant_percent": 1.0}, "valence_edge": {"shift_eV": -0.049, "weight_kept_percent": 63, "on_the_dopant_percent": 6.8, "split_between": [{"shift_eV": -0.094, "weight_percent": 15}, {"shift_eV": -0.049, "weight_percent": 63}, {"shift_eV": 0.186, "weight_percent": 14}]}, "free_electrons": {"with_the_dopant": {"fermi_level_above_the_conduction_edge_eV": 0.847, "fermi_level_above_the_valence_edge_eV": 3.091, "absorption_edge's_rise_eV": 1.034, "optical_mass_in_electron_masses": 0.356, "unscreened_plasma_energy_eV": 1.49}, "undoped_in_a_uniform_background": {"gap_change_eV": -0.001, "fermi_level_above_the_conduction_edge_eV": 0.862, "absorption_edge's_rise_eV": 0.989, "optical_mass_in_electron_masses": 0.35, "unscreened_plasma_energy_eV": 1.5}, "undoped_with_rigid_bands": {"fermi_level_above_the_conduction_edge_eV": 0.861, "absorption_edge's_rise_eV": 0.988, "optical_mass_in_electron_masses": 0.35, "optical_mass_by_axis": {"across c": 0.376, "along c": 0.308}, "unscreened_plasma_energy_eV": 1.5, "states_at_the_fermi_level_per_eV_cm3": 1.2e+21}}, "band_at_the_fermi_surface": {"slope_over_the_undoped_band's": 0.98, "with_only_the_seven_nearest_put_down_to_the_array": 0.98, "with_the_array's_own_slowing": 0.97, "weight_kept_percent": 96, "on_the_dopant_percent": 1.1, "mostly_in_its_shell": "p", "on_the_replaced_atom_when_undoped_percent": 0.4}, "scattering_potential_for_electrons_eV_ang3": 83.0, "impurity_bands_in_the_gap": [{"mean_eV": 0.21, "range_eV": [0.19, 0.24], "filled_percent": 100, "on_the_dopant_percent": 34, "on_its_neighbours_percent": 2, "can_hold_electrons": 2}], "dopant's_own_levels": [{"shell": "p", "lies": "in the gap", "mean_eV": 0.21, "range_eV": [0.19, 0.24], "filled_percent": 100, "on_the_dopant_percent": 34}], "energies_looked_at_eV": [-1.3, 5.7]}, "no_result": {"HSE06": "It wasn't run in this cell."}, "agreement": "The methods agree on the number of free carriers. At the undoped lattice the gap widens in r²SCAN, TASK and LAK. Against the rigid bands', the optical mass changes by no more than 8% in r²SCAN, TASK and LAK."}, "run_times": ["PBEsol relaxation of a doped cell in VASP, 6 runs (72 atoms): 361 to 909 s each on 8 vCPUs (AMD EPYC).", "r²SCAN relaxation of a doped cell in VASP, 6 runs (72 to 144 atoms): 1,443 to 9,839 s each on 32 vCPUs (AMD EPYC, Intel Xeon).", "r²SCAN bands of the doped cell in VASP (144 atoms): 3,216 s on 32 vCPUs (AMD EPYC).", "r²SCAN bands of the undoped cell in VASP (144 atoms): 1,412 s on 32 vCPUs (AMD EPYC).", "r²SCAN bands of the undoped cell with carriers in a uniform background in VASP (144 atoms): 1,826 s on 32 vCPUs (AMD EPYC).", "TASK bands of the doped cell in VASP (144 atoms): 4,940 s on 32 vCPUs (AMD EPYC).", "TASK bands of the undoped cell in VASP (144 atoms): 2,735 s on 32 vCPUs (Intel Xeon).", "TASK bands of the undoped cell with carriers in a uniform background in VASP (144 atoms): 1,745 s on 32 vCPUs (AMD EPYC).", "LAK bands of the doped cell in VASP (144 atoms): 2,491 s on 32 vCPUs (AMD EPYC).", "LAK bands of the undoped cell in VASP (144 atoms): 1,776 s on 32 vCPUs (Intel Xeon).", "LAK bands of the undoped cell with carriers in a uniform background in VASP (144 atoms): 1,556 s on 32 vCPUs (AMD EPYC).", "r²SCAN stress of the doped cell in VASP (144 atoms): 3,649 s on 32 vCPUs (AMD EPYC).", "r²SCAN stress of the undoped cell in VASP (144 atoms): 2,495 s on 32 vCPUs (Intel Xeon)."]}